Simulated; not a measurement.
{"formula": "Na3LiBi2O6", "space_group": "C2/m", "property": "band gap", "method": {"name": "HSE06, without phonons or spin–orbit coupling, but for the values that name the coupling", "program": "dft", "known_error": "We have no test on such magnets, and in our tests on 44 magnetic insulators of 3d metals HSE06 missed the measured gap by 0.7 eV on average."}, "notes": ["Whether the gap is direct is judged in the zone of the magnetic cell, which is twice as large as the crystal's primitive cell and folds its bands.", "That is with the moments along c, and is only an estimate, since a magnet's band edges may be other states in the two methods.", "The remaining notes are on the crystal's structure and ground state.", "r²SCAN can choose the wrong magnetic order, or give one to a crystal that really has none."], "caution": "The crystal's structure or ground state is in some doubt; see the notes after the results.", "structure": {"cell": {"a": 5.803, "b": 9.998, "c": 5.808, "beta": 109.22}, "sites": [["Na", "2a", 0, 0, 0], ["Na", "4g", 0, 0.3427, 0], ["Li", "2d", 0, 0.5, 0.5], ["Bi", "4h", 0, 0.1665, 0.5], ["O", "4i", 0.2339, 0, 0.7257], ["O", "8j", 0.2462, 0.3258, 0.7201]], "relaxed_in": "r²SCAN", "starting_structure": "a calculated one from the Alexandria database"}, "values": {"band_gap_eV": 0.86, "gap_type": "indirect", "least_direct_gap_eV": 0.9, "band_gap_with_spin_orbit_eV": 0.86, "sizes_of_the_largest_moments_within_atomic_spheres_μB": {"O": 0.25, "Bi": 0.12}}, "ground_state": {"method": "r²SCAN", "program": "dft", "energy_above_hull_meV_per_atom": 92, "band_gap_eV": 0.2, "band_gap_with_spin_orbit_eV": 0.2, "magnetic_order": "antiferromagnetic"}, "notes_on_the_results": {"notes": ["Spin–orbit coupling doesn't change the gap in r²SCAN on this structure, and so is taken not to change HSE06's.", "The coupling changes the ground state's gap by at most a third, and on average narrows its direct gaps by under a third of the least one, so the bands are taken not to be inverted by it.", "The remaining notes are on the crystal's structure and ground state.", "By the formula's charges, its Bi has a partly filled s shell, so in the real crystal those ions may split into two valences, and have no moments. In our tests the lowest forms of BaBiO₃, SrBiO₃ and BiO₂ had two Bi sites and no moments."]}, "run_times": {"this_property": ["HSE06 single point with band energies, 4 runs (24 atoms, 30 k-points, spin-polarised): from 59 s (bands at 9 k-points) to 2.2 min (bands at 10 k-points) on 16 vCPUs (Intel Xeon), summing to 5.8 min."]}}